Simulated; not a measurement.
{"formula": "LaY2ScSe6", "space_group": "R3", "property": "surface energy and band edges", "of": {"face": "(0 0 0 1)", "terminations": ["Y, with 3 Se at 1.36 Å beneath it as cut", "Sc, with 3 Se at 1.35 Å beneath it as cut"]}, "method": {"name": "r²SCAN+rVV10 on a slab, with HSE06 for the band edges that are marked so", "program": "dft", "known_error": "We haven't tested such a face's values against measurement."}, "notes": ["The cut breaks 6.7 Sc–Se (2.75 Å) and 6.7 Y–Se (2.89 Å) bonds per nm², for the two new faces together.", "The slab's two sides differ, so its energy and stress are their means, and any pair of numbers is in the order of the terminations.", "The slab is bare and stoichiometric. A learned potential (PET-OMat) chose its cut and starting positions, from which r²SCAN+rVV10 relaxed it, with its middle held. A reconstruction may have been missed.", "The remaining notes are on the crystal's structure and ground state.", "The gap in r²SCAN+rVV10 is typically 20 to 30% too narrow, by our tests."], "caution": "Some of these results are doubtful; see the notes after them.", "structure": {"cell": {"a": 7.167, "c": 19.195}, "sites": [["La", "3a", 0, 0, 0], ["Y", "3a", 0, 0, 0.2009], ["Y", "3a", 0, 0, 0.7089], ["Sc", "3a", 0, 0, 0.5116], ["Se", "9b", 0.0081, 0.3584, 0.7744], ["Se", "9b", 0.055, 0.6898, 0.2715]], "relaxed_in": "r²SCAN+rVV10", "starting_structure": "a calculated one from the Alexandria database", "slab": {"atoms": 30, "thickness_A": 19.2, "surface_cell": {"a": 7.17, "b": 7.17, "gamma": 120.0}}}, "values": {"mean_surface_energy_J_per_m2": 0.4, "ionisation_energy_eV": null, "electron_affinity_eV": null, "mean_tensile_surface_stress_averaged_over_directions_N_per_m": 0.0, "outer_atoms_move_out_from_slab_middle_A": [{"Y": -2.51}, {"Sc": -2.47}]}, "ground_state": {"method": "r²SCAN+rVV10", "program": "dft", "energy_above_hull_meV_per_atom": 90, "magnetic_order": "none"}, "notes_on_the_results": {"notes": ["Once relaxed, the slab seems to have an electric field inside, which tilts its levels from one face to the other. So its levels are unreliable, and aren't given as values.", "Relaxing moves Y atoms by up to 2.5 Å, so the values are of a face that has rearranged, and may no longer end as it was cut.", "The surface stress isn't converged with thickness: a thinner slab gives -0.2 N/m."]}, "run_times": {"this_property": ["The learned potential PET-OMat, first guess at the structure, which DFT may not use (10 atoms): 10 s on 4 vCPUs (AMD EPYC).", "The learned potential PET-OMat, screening and relaxations of candidate slabs, 2 runs (at most 128 atoms): 86 s (1 face) and 4.9 min (14 faces) on 16 vCPUs (AMD EPYC).", "r²SCAN+rVV10 single point, 6 runs (cell with vacuum): from 14 s (30 atoms, 4 k-points) to 45 s (40 atoms, 9 k-points) on 16 vCPUs (Intel Xeon), summing to 2.7 min.", "r²SCAN+rVV10 single point, 4 runs: from 18 s (20 atoms, 4 k-points, cell with vacuum) to 44 s (20 atoms, 9 k-points, cell with vacuum) on 4 vCPUs (Intel Xeon), summing to 1.8 min.", "r²SCAN+rVV10 relaxation in a fixed cell, 4 runs (9 k-points, cell with vacuum): from 19 s (20 atoms, 5 steps) to 96 s (40 atoms, 5 steps) on 16 vCPUs (Intel Xeon), summing to 3.2 min.", "r²SCAN+rVV10 single point with band energies, 2 runs (9 k-points, cell with vacuum): 40 s (30 atoms, bands at 8 k-points) and 97 s (40 atoms, bands at 20 k-points) on 16 vCPUs (Intel Xeon).", "r²SCAN+rVV10 single point with band energies, 2 runs (10 atoms, bands at 1 k-point): 10 s (3×3×3 k-mesh) and 13 s (50 k-points) on 4 vCPUs (Intel Xeon).", "HSE06 single point with band energies (10 atoms, 50 k-points, bands at 3 k-points): 51 s on 16 vCPUs (Intel Xeon).", "HSE06 single point, 2 runs (4 k-points, cell with vacuum): 30 s (20 atoms) and 77 s (30 atoms) on 16 vCPUs (Intel Xeon).", "Together these used 4.7 vCPU-hours.", "These runs were for 2 cuts of its faces together."]}}